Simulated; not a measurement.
{"formula": "MgZrBi", "space_group": "P4/nmm", "property": "electric field gradients and quadrupole couplings", "method": {"name": "r²SCAN", "program": "dft", "known_error": "In our tests on 74 crystals, 83 quadrupole couplings of various elements lay typically 10% from the measured ones, and within 25% four times in five, though small ones can be far off."}, "notes": ["The gradients are for atoms at rest. Vzz is the tensor's principal value of largest size. A coupling is the size of eQVzz/h, for the isotope's tabulated quadrupole moment Q (Stone, IAEA, INDC(NDS)-0833, 2021, and for Bi arXiv:2503.19488). The gradients are calculated with harder PAW data than usual, which can change the gradients at elements other than Bi by about a tenth.", "Spin–orbit coupling is left out, which can move the gradients at and beside Bi. In our tests it moved some heavy elements' by next to nothing, and Bi's in Bi₂Se₃ by over half."], "caution": "Some of these results are doubtful; see the notes after them.", "structure": {"origin_choice": 2, "cell": {"a": 4.405, "c": 7.555}, "sites": [["Mg", "2c", 0.25, 0.25, 0.3106], ["Zr", "2a", 0.75, 0.25, 0], ["Bi", "2c", 0.25, 0.25, 0.7045]], "relaxed_in": "r²SCAN", "starting_structure": "a calculated one from the Alexandria database"}, "values": {"sites": {"Mg": {"Vzz_1e21_V_per_m2": -1.38, "asymmetry": 0.0, "isotope": "25Mg", "quadrupole_coupling_size_MHz": 6.63, "highest_NQR_line_MHz": 1.99}, "Zr": {"Vzz_1e21_V_per_m2": 2.87, "asymmetry": 0.0, "isotope": "91Zr", "quadrupole_coupling_size_MHz": 12.2, "highest_NQR_line_MHz": 3.67}, "Bi": {"Vzz_1e21_V_per_m2": -16.5, "asymmetry": 0.0, "Vzz_axis": "along c (towards a neighbouring Mg)", "isotope": "209Bi", "quadrupole_coupling_size_MHz": 169, "highest_NQR_line_MHz": 28.1}}}, "ground_state": {"method": "r²SCAN", "program": "dft", "energy_above_hull_meV_per_atom": 0, "magnetic_order": "none"}, "notes_on_the_results": {"notes": ["By Löwdin's projections, Bi's p orbital along the axis of Vzz holds 1.44 electrons, and the two across it 1.40 each on average. These counts move charge from anions to cations, so they compare only between sites with like neighbours, and to about 0.03 electron. In our tests an imbalance of under 0.2 electron followed the gradient poorly.", "At Mg and Zr, a coarser mesh of k-points may change the gradient by up to a quarter, or by 0.04 × 10²¹ V/m² where it is small."]}, "run_times": {"this_property": ["r²SCAN single point with electric field gradients (6 atoms, 2,700 k-points, 800 eV cutoff): 24 s on 16 vCPUs (AMD EPYC).", "r²SCAN single point with electric field gradients (6 atoms, 1,200 k-points, 800 eV cutoff): 43 s on 4 vCPUs (AMD EPYC).", "r²SCAN single point (6 atoms, 576 k-points): 16 s on 4 vCPUs (AMD EPYC).", "Together these used 10 vCPU-minutes."]}}